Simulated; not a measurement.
{"formula": "Sr2CuSi3", "space_group": "Fmmm", "property": "relaxed structure and formation energy", "method": {"name": "r²SCAN", "program": "dft", "known_error": "On alloys and other crystals with few anions or none in our tests, it missed measured formation enthalpies by 0.05 eV per atom and volumes by 1.5% on average. Its competing phases and elements may have used one too. Put on one zero, their energies agreed within 0.13 meV per atom in nine of ten, but about one magnetic run in fifty ended in another state."}, "notes": ["A learned potential took the relaxation's first steps, and DFT finished it. No distortion of lower symmetry was looked for, except any that an order of spins or orbitals brings, so the crystal may be unstable against one.", "The hull is built from a list of measured and predicted phases of these elements, in the same method. Most of those were relaxed by a learned potential and then loosely by DFT, which in a few left the potential's cell as it was.", "In our tests the cohesive energies of 22 transition metals missed by 0.4 eV per atom on average, and a compound carries its elements' errors in proportion.", "The states at the Fermi level are averaged over about 0.1 eV.", "A label such as Sr1 counts that element's sites, in the structure's order.", "The formation energy is relative to fcc Sr (ferromagnetic in r²SCAN, unlike the real metal; the moments lower that metal by about 8 meV per Sr atom), fcc Cu and diamond Si.", "Our list of phases has no other structure of this formula, so none was compared."], "values": {"formation_energy_eV_per_atom": -0.549, "energy_above_hull_meV_per_atom": 0, "cohesive_energy_eV_per_atom": 4.13, "band_gap_eV": 0.0, "states_at_fermi_level_per_eV_per_atom": 0.13, "unenhanced_sommerfeld_coefficient_mJ_per_K2_per_mol_of_atoms": 0.3, "density_g_per_cm3": 3.96, "volume_Å3_per_atom": 22.6, "magnetic_order": "none", "dimensions_of_bonding": 3, "is_polar": false, "nearest_neighbours_Å": {"Cu–Si": 2.34, "Sr–Si": 3.3}, "neighbours": {"Sr1": "8 Si at 3.32 Å, 4 Cu at 3.32 Å and 6 Sr at 4.10 Å", "Sr2": "10 Si (2 at 3.30, 4 at 3.31 and 4 at 3.34 Å), 2 Cu at 3.35 Å and 6 Sr at 4.10 Å", "Cu": "3 Si (2 at 2.34 and 1 at 2.35 Å) and 6 Sr (4 at 3.32 and 2 at 3.35 Å)", "Si1": "1 Cu at 2.35 Å, 2 Si at 2.39 Å and 6 Sr (2 at 3.30 and 4 at 3.32 Å)", "Si2": "1 Cu at 2.34 Å, 2 Si at 2.38 and 2.39 Å and 6 Sr (2 at 3.31, 2 at 3.32 and 2 at 3.34 Å)"}, "lowest_mixture_of_other_formulas": [{"formula": "Sr3Cu2Si4", "space_group": "C2/m", "share_of_atoms": 0.75, "formation_energy_eV_per_atom": -0.487, "structure_is_from": "Alexandria"}, {"formula": "SrSi2", "space_group": "P4_132", "share_of_atoms": 0.25, "formation_energy_eV_per_atom": -0.424, "structure_is_from": "the Materials Project"}], "energy_above_that_mixture_meV_per_atom": -78}, "structure": {"cell": {"a": 8.196, "b": 9.328, "c": 14.19}, "sites": [["Sr", "8f", 0.25, 0.25, 0.25], ["Sr", "8h", 0, 0.2454, 0], ["Cu", "8i", 0, 0, 0.3335], ["Si", "8i", 0, 0, 0.1678], ["Si", "16n", 0.2467, 0, 0.4162]], "relaxed_in": "r²SCAN", "before_relaxation": {"source": "a calculated one from the Open Quantum Materials Database", "space_group": "Fmmm", "cell": {"a": 8.237, "b": 9.302, "c": 14.254}, "sites": [["Sr", "8f", 0.25, 0.25, 0.25], ["Sr", "8h", 0, 0.2454, 0], ["Cu", "8i", 0, 0, 0.3333], ["Si", "8i", 0, 0, 0.1672], ["Si", "16n", 0.2474, 0, 0.4164]]}}, "notes_on_the_results": {"notes": ["The relaxed crystal is itself among the listed phases, one from OQMD.", "No moments survive from a start with parallel spins.", "Its electrons could fill whole bands, but these overlap the next by at least 0.87 eV."]}, "run_times": {"relaxation_and_ground_state": ["The learned potential PET-MAD, first guess at the structure, which DFT may not use (12 atoms): 14 s on 4 vCPUs (AMD EPYC).", "r²SCAN single point, 4 runs (12 atoms): from 7 s (147 k-points, light settings) to 21 s (147 k-points, spin-polarised, light settings) on 4 vCPUs (Intel Xeon 6975P-C), summing to 53 s.", "r²SCAN relaxation (12 atoms, 144 k-points, 5 steps): 15 s on 4 vCPUs (Intel Xeon 6975P-C).", "r²SCAN single point with band energies (12 atoms, 189 k-points, bands at 136 k-points): 23 s on 4 vCPUs (Intel Xeon 6975P-C).", "Together these used 7.0 vCPU-minutes."]}}